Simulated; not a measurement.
{"formula": "RbK2TaTe4", "space_group": "I-42m", "property": "relaxed structure and formation energy", "method": {"name": "r²SCAN+rVV10", "program": "dft"}, "notes": ["A learned potential took the relaxation's first steps, and DFT finished it. No distortion of lower symmetry was looked for, except any that an order of spins or orbitals brings, so the crystal may be unstable against one.", "The values with spin–orbit coupling rest on a further run, with no atom moved. All the others leave it out.", "The hull is built from a list of measured and predicted phases of these elements, in the same method. Most of those were relaxed by a learned potential and then loosely by DFT, which in a few left the potential's cell as it was.", "In our tests the cohesive energies of 22 transition metals missed by 0.4 eV per atom on average, and a compound carries its elements' errors in proportion.", "The formation energy is relative to bcc Rb, bcc K, bcc Ta and trigonal Te.", "Our list of phases has no other structure of this formula, so none was compared.", "The gap in r²SCAN+rVV10 is typically 20 to 30% too narrow, by our tests.", "With spin–orbit coupling a gap in r²SCAN+rVV10 is usually too narrow, so it needn't be nearer the real one than the gap without."], "values": {"formation_energy_eV_per_atom": -0.928, "energy_above_hull_meV_per_atom": 26, "cohesive_energy_eV_per_atom": 3.56, "band_gap_eV": 1.44, "gap_is_direct": true, "least_direct_gap_eV": 1.44, "density_g_per_cm3": 4.54, "volume_Å3_per_atom": 39.08, "magnetic_order": "none", "formation_energy_with_spin_orbit_eV_per_atom": -0.926, "band_gap_with_spin_orbit_eV": 1.31, "least_direct_gap_with_spin_orbit_eV": 1.31, "dimensions_of_bonding": 3, "is_polar": false, "nearest_neighbours_Å": {"Ta–Te": 2.63, "K–Te": 3.45, "Rb–Te": 3.58}, "neighbours": {"Rb": "8 Te (4 at 3.58 and 4 at 4.11 Å) [RbTe₈ triangular dodecahedron]", "K": "8 Te (4 at 3.45 and 4 at 4.23 Å), 2 Rb at 4.23 Å and 2 Ta at 4.23 Å [distorted KTe₈ triangular dodecahedron]", "Ta": "4 Te at 2.63 Å [TaTe₄ tetrahedron]", "Te": "1 Ta at 2.63 Å, 4 K (2 at 3.45 and 2 at 4.23 Å) and 2 Rb at 3.58 and 4.11 Å"}, "lowest_mixture_of_other_formulas": [{"formula": "K3TaTe4", "space_group": "Pnma", "share_of_atoms": 0.667, "formation_energy_eV_per_atom": -0.943, "structure_is_by_analogy": true}, {"formula": "Rb3TaTe4", "space_group": "Pnma", "share_of_atoms": 0.333, "formation_energy_eV_per_atom": -0.977, "structure_is_by_analogy": true}], "energy_above_that_mixture_meV_per_atom": 26}, "structure": {"cell": {"a": 8.451, "c": 8.755}, "sites": [["Rb", "2a", 0, 0, 0], ["K", "4c", 0, 0.5, 0], ["Ta", "2b", 0, 0, 0.5], ["Te", "8i", 0.1798, 0.1798, 0.3278]], "relaxed_in": "r²SCAN+rVV10", "before_relaxation": {"source": "a calculated one from the Open Quantum Materials Database", "space_group": "I-42m", "cell": {"a": 8.628, "c": 8.918}, "sites": [["Rb", "2a", 0, 0, 0], ["K", "4c", 0, 0.5, 0], ["Ta", "2b", 0, 0, 0.5], ["Te", "8i", 0.1768, 0.1768, 0.3293]]}}, "notes_on_the_results": {"notes": ["No moments survive from a start with parallel spins.", "The band gap is direct, at the zone-boundary point k = (0, 0, 1). Here k is in the reciprocal axes of the conventional cell."], "on_the_method": {"known_error": "On compounds with a large volume per atom in our tests, it missed measured formation enthalpies by 0.06 eV per atom and volumes by 1.7% on average. Its competing phases and elements may have used any of our builds. Put on one zero, their energies agreed within 0.13 meV per atom in nine of ten, but about one magnetic run in fifty ended in another state."}}, "run_times": {"relaxation_and_ground_state": ["The learned potential PET-MAD, first guess at the structure, which DFT may not use (8 atoms): 18 s on 4 vCPUs (Intel Xeon).", "r²SCAN+rVV10 single point, 2 runs (8 atoms, 3×3×3 k-mesh): 7 s and 12 s (spin-polarised) on 4 vCPUs (Intel Xeon).", "r²SCAN+rVV10 relaxation (8 atoms, 3×3×3 k-mesh, 6 steps): 20 s on 4 vCPUs (Intel Xeon).", "r²SCAN+rVV10 relaxation (8 atoms, 5×5×5 k-mesh, 2 steps): 8 s on 16 vCPUs (Intel Xeon).", "r²SCAN+rVV10 single point with band energies, 2 runs (8 atoms, 3×3×3 k-mesh): 10 s (bands at 3 k-points) and 23 s (bands at 38 k-points) on 4 vCPUs (Intel Xeon).", "r²SCAN+rVV10+SOC single point with band energies, 2 runs (8 atoms, 3×3×3 k-mesh): 7 s (with a search for the band edges over many further k-points) and 14 s (bands at 8 k-points) on 16 vCPUs (Intel Xeon).", "Together these used 14 vCPU-minutes."]}}